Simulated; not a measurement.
{"formula": "Sc2ZrAs3", "space_group": "Pnma", "property": "relaxed structure and formation energy", "method": {"name": "r²SCAN", "program": "dft", "known_error": "On compounds other than oxides and halides in our tests, it missed measured formation enthalpies by 0.06 eV per atom and volumes by 1.6% on average. Its competing phases and elements may have used any of our builds. Put on one zero, their energies agreed within 0.13 meV per atom in nine of ten, but about one magnetic run in fifty ended in another state."}, "notes": ["A learned potential took the relaxation's first steps, and DFT finished it. No distortion of lower symmetry was looked for, except any that an order of spins or orbitals brings, so the crystal may be unstable against one.", "The hull is built from a list of measured and predicted phases of these elements, in the same method. Most of those were relaxed by a learned potential and then loosely by DFT, which in a few left the potential's cell as it was.", "In our tests the cohesive energies of 22 transition metals missed by 0.4 eV per atom on average, and a compound carries its elements' errors in proportion.", "The states at the Fermi level are averaged over about 0.1 eV.", "A label such as Sc1 counts that element's sites, in the structure's order.", "The formation energy is relative to hcp Sc (ferromagnetic in r²SCAN, unlike the real metal; the moments lower that metal by about 40 meV per Sc atom), ω-Zr (lower in r²SCAN than its usual form) and black As (not its usual form).", "Our list of phases has no other structure of this formula, so none was compared."], "values": {"formation_energy_eV_per_atom": -1.51, "energy_above_hull_meV_per_atom": 4, "cohesive_energy_eV_per_atom": 5.24, "band_gap_eV": 0.0, "states_at_fermi_level_per_eV_per_atom": 0.27, "unenhanced_sommerfeld_coefficient_mJ_per_K2_per_mol_of_atoms": 0.63, "density_g_per_cm3": 5.52, "volume_Å3_per_atom": 20.36, "magnetic_order": "none", "dimensions_of_bonding": 3, "is_polar": false, "nearest_neighbours_Å": {"Sc–As": 2.72, "Zr–As": 2.72}, "neighbours": {"Sc1": "6 As (2 at 2.72, 3 at 2.73 and 1 at 2.74 Å) [ScAs₆ octahedron]", "Sc2": "6 As at 2.73 Å [ScAs₆ octahedron]", "Zr": "6 As (1 at 2.72, 3 at 2.73 and 2 at 2.74 Å) [ZrAs₆ octahedron]", "As1": "3 Sc (1 at 2.72 and 2 at 2.73 Å) and 3 Zr (2 at 2.73 and 1 at 2.74 Å)", "As2": "2 Zr at 2.72 and 2.73 Å and 4 Sc at 2.73 Å", "As3": "5 Sc (1 at 2.72, 3 at 2.73 and 1 at 2.74 Å) and 1 Zr at 2.74 Å"}, "shortest_distances_of_other_pairs_Å": {"Sc–Sc": 3.85, "Sc–Zr": 3.86, "Zr–Zr": 3.87}, "lowest_mixture_of_other_formulas": [{"formula": "Sc5ZrAs6", "space_group": "C2/m", "share_of_atoms": 0.8, "formation_energy_eV_per_atom": -1.56, "structure_is_from": "Alexandria"}, {"formula": "ZrAs", "space_group": "P6_3/mmc", "share_of_atoms": 0.2, "formation_energy_eV_per_atom": -1.332, "structure_is_from": "the Materials Project"}], "energy_above_that_mixture_meV_per_atom": 4}, "structure": {"cell": {"a": 7.722, "b": 5.462, "c": 11.587}, "sites": [["Sc", "4c", 0.1241, 0.25, 0.2506], ["Sc", "4c", 0.1243, 0.25, 0.583], ["Zr", "4c", 0.1249, 0.25, 0.9159], ["As", "4c", 0.3739, 0.25, 0.4164], ["As", "4c", 0.3748, 0.25, 0.7497], ["As", "4c", 0.3748, 0.25, 0.0838]], "relaxed_in": "r²SCAN", "before_relaxation": {"source": "a calculated one from the Alexandria database", "space_group": "Pnma", "cell": {"a": 7.73, "b": 5.489, "c": 11.609}, "sites": [["Sc", "4c", 0.1244, 0.25, 0.2501], ["Sc", "4c", 0.1248, 0.25, 0.5833], ["Zr", "4c", 0.1231, 0.25, 0.9165], ["As", "4c", 0.3728, 0.25, 0.4158], ["As", "4c", 0.3744, 0.25, 0.7497], ["As", "4c", 0.3755, 0.25, 0.0842]]}}, "notes_on_the_results": {"notes": ["Through its 6 As, Sc1 shares edges with 7 Sc and 5 Zr, and corners with 4 Sc (Sc–As–Sc 179 to 180°) and 2 Zr. Through its 6 As, Sc2 shares edges with 7 Sc and 5 Zr, and corners with 6 Sc (Sc–As–Sc 180°). Through its 6 As, Zr shares edges with 10 Sc and 2 Zr, and corners with 2 Sc and 4 Zr (Zr–As–Zr 180°).", "The relaxed crystal is itself among the listed phases, one from Alexandria.", "No lower state came from starting with parallel or opposed spins."]}, "run_times": {"relaxation_and_ground_state": ["The learned potential PET-MAD, first guess at the structure, which DFT may not use (24 atoms): 17 s on 4 vCPUs (AMD EPYC).", "r²SCAN single point (24 atoms, 24 k-points, spin-polarised): 85 s on 4 vCPUs (Intel Xeon).", "r²SCAN single point, 12 runs: from 7 s (24 atoms, 80 k-points, light settings) to 93 s (48 atoms, 48 k-points, spin-polarised, light settings) on 16 vCPUs, summing to 7.4 min.", "r²SCAN relaxation (24 atoms, 96 k-points, 4 steps): 32 s on 16 vCPUs (Intel Xeon).", "r²SCAN single point with band energies (24 atoms, 108 k-points, bands at 118 k-points): 28 s on 16 vCPUs (AMD EPYC).", "Together these used 2.4 vCPU-hours."]}}